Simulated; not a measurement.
{"material": "amorphous B₂Hf₂O₇ on GaN", "family": "amorphous insulators on GaN and silicon carbide", "design": {"channel": "GaN", "host": "Hf", "guest": "B", "share": 0.5, "nitrogen": 0}, "what": "one periodic stack of amorphous B₂Hf₂O₇ and GaN(0001), with two interfaces", "formula": "Ga120Hf22B22H18N120O86", "method": "Quenched from the melt with the learned potential PET-MAD, and partly relaxed in r²SCAN with the channel's inner planes held. The barriers use this stack's line-up, HSE06 edges for the channel, and dielectric-dependent PBE0 edges for the vibrating glass. The channel is two mirrored halves, whose backs are capped with hydrogen and face each other across a gap.", "check_against_measurements": {"summary": "Barriers for holes were compared with 18 photoemission values from three groups, mostly of simple oxides on GaN. A change of insulator within one group's values was 0.63 eV off, against 1.03 eV for predicting no change, but among the metal oxides alone it was hardly better than predicting no change. Barriers for electrons failed the same check (1.6 eV off, no better than no change), and oxynitrides, the interface's own dipole and the other properties are unchecked.", "properties": {"barrier for holes": {"bar": "missed, with an error in a change of 0.63 eV, where 0.5 was allowed and predicting no change gives 1.03", "least_change_taken_as_resolved": "0.65 eV"}}, "failed": {"barrier for electrons": "an error in a change of 1.63 eV, against a bar of 0.50 and 1.60 for predicting no change"}}, "known_limit": "Against 12 measured cases on GaN and SiC, ten of this method's conduction edges were within about 0.8 eV, as often high as low. MgO's was about 3 eV too low, and that of an oxide of Al and Ti 1.5 eV too high. So a change in the barrier for electrons between insulators was no better than predicting none.", "caveats": ["By our own rule, a cell is partly crystallised if its cations' strongest Bragg peak is over half a perfect crystal's. Glassy ones have 0.15 to 0.4 of it, and some lie between.", "The hybrid's gaps of these glasses can miss those of real films by about 2 eV either way. Silica's is 9.9 eV against a measured 8.9 (Afanas'ev and Stesmans, 2000), and MgO's barriers on GaN are 2.3 eV for holes and 0.1 for electrons, against a measured 1.2 and 2.8 (Supardan and colleagues, 2019)."], "against_photoemission": "This very pair wasn't compared. In the check's HfO₂ on GaN, the barrier for holes is 0.31 eV above the median of 2 series of measurements (whose values span 1.3 eV). This design may miss by another amount.", "quench_ps": 13.8, "partly_crystallised": false, "strongest_bragg_peak_of_the_cations": 0.144, "barriers_ev": {"electrons": 2.643, "holes": 1.524}, "r2scan_gap_at_one_k_point_ev": 2.177, "largest_force_left_ev_angstrom": 0.26, "structure_from_learned_potential": {"lattice_angstrom": [[9.567, 5.524, 0.0], [-9.567, 5.524, 0.0], [0.0, 0.0, 46.474]], "sites_fractional": [["Ga", 0.0006, 0.5077, 0.6025], ["Ga", 0.1623, 0.8327, 0.6044], ["Ga", 0.9973, 0.0017, 0.6063], ["Ga", 0.1644, 0.3324, 0.6041], ["Ga", 0.3295, 0.6651, 0.6022], ["Ga", 0.3328, 0.1633, 0.6042], ["Ga", 0.5008, 0.5007, 0.6034], ["Ga", 0.6649, 0.833, 0.602], ["Ga", 0.4992, 0.9994, 0.604], ["Ga", 0.675, 0.3316, 0.6057], ["Ga", 0.83, 0.667, 0.6032], ["Ga", 0.8308, 0.1637, 0.6004], ["N", 0.1662, 0.6715, 0.5885], ["N", 0.3311, 0.9973, 0.5905], ["N", 0.1666, 0.166, 0.5905], ["N", 0.3318, 0.4977, 0.5898], ["N", 0.4959, 0.8324, 0.5895], ["N", 0.5045, 0.3314, 0.5918], ["N", 0.6645, 0.6658, 0.5892], ["N", 0.8332, 0.9987, 0.5889], ["N", 0.6633, 0.1639, 0.5891], ["N", 0.832, 0.5008, 0.5897], ["N", 0.9982, 0.8361, 0.5908], ["N", 0.0, 0.3373, 0.5904], ["Ga", 0.1668, 0.668, 0.5473], ["Ga", 0.3329, 0.9993, 0.5483], ["Ga", 0.1663, 0.166, 0.5485], ["Ga", 0.3331, 0.4994, 0.5479], ["Ga", 0.4993, 0.8335, 0.5477], ["Ga", 0.501, 0.3328, 0.5488], ["Ga", 0.6664, 0.6663, 0.5476], ["Ga", 0.834, 0.9994, 0.5475], ["Ga", 0.6654, 0.1664, 0.5475], ["Ga", 0.8328, 0.4998, 0.5479], ["Ga", 0.0001, 0.8343, 0.5485], ["Ga", 0.001, 0.3346, 0.5479], ["N", 0.0, 0.5, 0.5341], ["N", 0.1667, 0.8333, 0.5341], ["N", 0.0, 0.0, 0.5341], ["N", 0.1667, 0.3333, 0.5341], ["N", 0.3333, 0.6667, 0.5341], ["N", 0.3333, 0.1667, 0.5341], ["N", 0.5, 0.5, 0.5341], ["N", 0.6667, 0.8333, 0.5341], ["N", 0.5, 0.0, 0.5341], ["N", 0.6667, 0.3333, 0.5341], ["N", 0.8333, 0.6667, 0.5341], ["N", 0.8333, 0.1667, 0.5341], ["Ga", 0.0, 0.5, 0.492], ["Ga", 0.1667, 0.8333, 0.492], ["Ga", 0.0, 0.0, 0.492], ["Ga", 0.1667, 0.3333, 0.492], ["Ga", 0.3333, 0.6667, 0.492], ["Ga", 0.3333, 0.1667, 0.492], ["Ga", 0.5, 0.5, 0.492], ["Ga", 0.6667, 0.8333, 0.492], ["Ga", 0.5, 0.0, 0.492], ["Ga", 0.6667, 0.3333, 0.492], ["Ga", 0.8333, 0.6667, 0.492], ["Ga", 0.8333, 0.1667, 0.492], ["N", 0.1667, 0.6667, 0.4782], ["N", 0.3333, 1.0, 0.4782], ["N", 0.1667, 0.1667, 0.4782], ["N", 0.3333, 0.5, 0.4782], ["N", 0.5, 0.8333, 0.4782], ["N", 0.5, 0.3333, 0.4782], ["N", 0.6667, 0.6667, 0.4782], ["N", 0.8333, 1.0, 0.4782], ["N", 0.6667, 0.1667, 0.4782], ["N", 0.8333, 0.5, 0.4782], ["N", 0.0, 0.8333, 0.4782], ["N", 1.0, 0.3333, 0.4782], ["Ga", 0.1667, 0.6667, 0.4361], ["Ga", 0.3333, 1.0, 0.4361], ["Ga", 0.1667, 0.1667, 0.4361], ["Ga", 0.3333, 0.5, 0.4361], ["Ga", 0.5, 0.8333, 0.4361], ["Ga", 0.5, 0.3333, 0.4361], ["Ga", 0.6667, 0.6667, 0.4361], ["Ga", 0.8333, 1.0, 0.4361], ["Ga", 0.6667, 0.1667, 0.4361], ["Ga", 0.8333, 0.5, 0.4361], ["Ga", 0.0, 0.8333, 0.4361], ["Ga", 1.0, 0.3333, 0.4361], ["N", 0.0, 0.5, 0.4223], ["N", 0.1667, 0.8333, 0.4223], ["N", 0.0, 0.0, 0.4223], ["N", 0.1667, 0.3333, 0.4223], ["N", 0.3333, 0.6667, 0.4223], ["N", 0.3333, 0.1667, 0.4223], ["N", 0.5, 0.5, 0.4223], ["N", 0.6667, 0.8333, 0.4223], ["N", 0.5, 0.0, 0.4223], ["N", 0.6667, 0.3333, 0.4223], ["N", 0.8333, 0.6667, 0.4223], ["N", 0.8333, 0.1667, 0.4223], ["Ga", 0.0, 0.5, 0.3802], ["Ga", 0.1667, 0.8333, 0.3802], ["Ga", 0.0, 0.0, 0.3802], ["Ga", 0.1667, 0.3333, 0.3802], ["Ga", 0.3333, 0.6667, 0.3802], ["Ga", 0.3333, 0.1667, 0.3802], ["Ga", 0.5, 0.5, 0.3802], ["Ga", 0.6667, 0.8333, 0.3802], ["Ga", 0.5, 0.0, 0.3802], ["Ga", 0.6667, 0.3333, 0.3802], ["Ga", 0.8333, 0.6667, 0.3802], ["Ga", 0.8333, 0.1667, 0.3802], ["N", 0.1667, 0.6667, 0.3664], ["N", 0.3333, 1.0, 0.3664], ["N", 0.1667, 0.1667, 0.3664], ["N", 0.3333, 0.5, 0.3664], ["N", 0.5, 0.8333, 0.3664], ["N", 0.5, 0.3333, 0.3664], ["N", 0.6667, 0.6667, 0.3664], ["N", 0.8333, 1.0, 0.3664], ["N", 0.6667, 0.1667, 0.3664], ["N", 0.8333, 0.5, 0.3664], ["N", 0.0, 0.8333, 0.3664], ["N", 1.0, 0.3333, 0.3664], ["H", 0.3333, 1.0, 0.3445], ["H", 0.1667, 0.1667, 0.3445], ["H", 0.3333, 0.5, 0.3445], ["H", 0.5, 0.8333, 0.3445], ["H", 0.6667, 0.6667, 0.3445], ["H", 0.6667, 0.1667, 0.3445], ["H", 0.8333, 0.5, 0.3445], ["H", 0.0, 0.8333, 0.3445], ["H", 1.0, 0.3333, 0.3445], ["Ga", 0.0024, 0.4917, 0.001], ["Ga", 0.1647, 0.8279, 0.002], ["Ga", 0.9967, 0.9968, 0.9996], ["Ga", 0.1589, 0.3241, 0.0011], ["Ga", 0.3263, 0.6605, 0.0006], ["Ga", 0.3358, 0.1683, 0.0002], ["Ga", 0.4947, 0.4963, 0.0001], ["Ga", 0.6569, 0.8275, 0.0033], ["Ga", 0.4884, 0.9973, 0.9994], ["Ga", 0.666, 0.3364, 0.9977], ["Ga", 0.829, 0.6654, 0.0015], ["Ga", 0.8209, 0.1567, 0.9985], ["N", 0.1628, 0.6597, 0.015], ["N", 0.3266, 0.998, 0.0148], ["N", 0.1646, 0.1607, 0.0135], ["N", 0.3256, 0.4934, 0.0141], ["N", 0.4916, 0.8321, 0.0139], ["N", 0.5033, 0.3375, 0.0142], ["N", 0.6615, 0.6631, 0.0152], ["N", 0.827, 0.9951, 0.0137], ["N", 0.6576, 0.1647, 0.0122], ["N", 0.8362, 0.499, 0.0124], ["N", 0.9982, 0.8302, 0.0137], ["N", 0.9881, 0.3204, 0.0142], ["Ga", 0.1664, 0.6656, 0.0565], ["Ga", 0.333, 0.0003, 0.0562], ["Ga", 0.1669, 0.1657, 0.0556], ["Ga", 0.3326, 0.4991, 0.0559], ["Ga", 0.4984, 0.8337, 0.0561], ["Ga", 0.5011, 0.3344, 0.0558], ["Ga", 0.6658, 0.6656, 0.0566], ["Ga", 0.8332, 0.0004, 0.0558], ["Ga", 0.6655, 0.1668, 0.0549], ["Ga", 0.8335, 0.4992, 0.0553], ["Ga", 0.0001, 0.8334, 0.0559], ["Ga", 0.9981, 0.3312, 0.056], ["N", 0.0, 0.5, 0.0697], ["N", 0.1667, 0.8333, 0.0697], ["N", 0.0, 0.0, 0.0697], ["N", 0.1667, 0.3333, 0.0697], ["N", 0.3333, 0.6667, 0.0697], ["N", 0.3333, 0.1667, 0.0697], ["N", 0.5, 0.5, 0.0697], ["N", 0.6667, 0.8333, 0.0697], ["N", 0.5, 0.0, 0.0697], ["N", 0.6667, 0.3333, 0.0697], ["N", 0.8333, 0.6667, 0.0697], ["N", 0.8333, 0.1667, 0.0697], ["Ga", 0.0, 0.5, 0.1118], ["Ga", 0.1667, 0.8333, 0.1118], ["Ga", 0.0, 0.0, 0.1118], ["Ga", 0.1667, 0.3333, 0.1118], ["Ga", 0.3333, 0.6667, 0.1118], ["Ga", 0.3333, 0.1667, 0.1118], ["Ga", 0.5, 0.5, 0.1118], ["Ga", 0.6667, 0.8333, 0.1118], ["Ga", 0.5, 0.0, 0.1118], ["Ga", 0.6667, 0.3333, 0.1118], ["Ga", 0.8333, 0.6667, 0.1118], ["Ga", 0.8333, 0.1667, 0.1118], ["N", 0.1667, 0.6667, 0.1255], ["N", 0.3333, 1.0, 0.1255], ["N", 0.1667, 0.1667, 0.1255], ["N", 0.3333, 0.5, 0.1255], ["N", 0.5, 0.8333, 0.1255], ["N", 0.5, 0.3333, 0.1255], ["N", 0.6667, 0.6667, 0.1255], ["N", 0.8333, 1.0, 0.1255], ["N", 0.6667, 0.1667, 0.1255], ["N", 0.8333, 0.5, 0.1255], ["N", 0.0, 0.8333, 0.1255], ["N", 1.0, 0.3333, 0.1255], ["Ga", 0.1667, 0.6667, 0.1677], ["Ga", 0.3333, 1.0, 0.1677], ["Ga", 0.1667, 0.1667, 0.1677], ["Ga", 0.3333, 0.5, 0.1677], ["Ga", 0.5, 0.8333, 0.1677], ["Ga", 0.5, 0.3333, 0.1677], ["Ga", 0.6667, 0.6667, 0.1677], ["Ga", 0.8333, 1.0, 0.1677], ["Ga", 0.6667, 0.1667, 0.1677], ["Ga", 0.8333, 0.5, 0.1677], ["Ga", 0.0, 0.8333, 0.1677], ["Ga", 1.0, 0.3333, 0.1677], ["N", 0.0, 0.5, 0.1814], ["N", 0.1667, 0.8333, 0.1814], ["N", 0.0, 0.0, 0.1814], ["N", 0.1667, 0.3333, 0.1814], ["N", 0.3333, 0.6667, 0.1814], ["N", 0.3333, 0.1667, 0.1814], ["N", 0.5, 0.5, 0.1814], ["N", 0.6667, 0.8333, 0.1814], ["N", 0.5, 0.0, 0.1814], ["N", 0.6667, 0.3333, 0.1814], ["N", 0.8333, 0.6667, 0.1814], ["N", 0.8333, 0.1667, 0.1814], ["Ga", 0.0, 0.5, 0.2235], ["Ga", 0.1667, 0.8333, 0.2235], ["Ga", 0.0, 0.0, 0.2235], ["Ga", 0.1667, 0.3333, 0.2235], ["Ga", 0.3333, 0.6667, 0.2235], ["Ga", 0.3333, 0.1667, 0.2235], ["Ga", 0.5, 0.5, 0.2235], ["Ga", 0.6667, 0.8333, 0.2235], ["Ga", 0.5, 0.0, 0.2235], ["Ga", 0.6667, 0.3333, 0.2235], ["Ga", 0.8333, 0.6667, 0.2235], ["Ga", 0.8333, 0.1667, 0.2235], ["N", 0.1667, 0.6667, 0.2373], ["N", 0.3333, 1.0, 0.2373], ["N", 0.1667, 0.1667, 0.2373], ["N", 0.3333, 0.5, 0.2373], ["N", 0.5, 0.8333, 0.2373], ["N", 0.5, 0.3333, 0.2373], ["N", 0.6667, 0.6667, 0.2373], ["N", 0.8333, 1.0, 0.2373], ["N", 0.6667, 0.1667, 0.2373], ["N", 0.8333, 0.5, 0.2373], ["N", 0.0, 0.8333, 0.2373], ["N", 1.0, 0.3333, 0.2373], ["H", 0.3333, 1.0, 0.2593], ["H", 0.1667, 0.1667, 0.2593], ["H", 0.3333, 0.5, 0.2593], ["H", 0.5, 0.8333, 0.2593], ["H", 0.6667, 0.6667, 0.2593], ["H", 0.6667, 0.1667, 0.2593], ["H", 0.8333, 0.5, 0.2593], ["H", 0.0, 0.8333, 0.2593], ["H", 1.0, 0.3333, 0.2593], ["O", 0.0293, 0.263, 0.7191], ["B", 0.3682, 0.8777, 0.8408], ["Hf", 0.0064, 0.431, 0.7135], ["O", 0.1578, 0.5596, 0.6822], ["O", 0.4992, 0.9803, 0.8498], ["O", 0.1164, 0.2287, 0.7781], ["O", 0.743, 0.3331, 0.6431], ["O", 0.8098, 0.7279, 0.9087], ["O", 0.1078, 0.0121, 0.7441], ["O", 0.4752, 0.7663, 0.8832], ["O", 0.5885, 0.5421, 0.7264], ["O", 0.7746, 0.1396, 0.8591], ["O", 0.1365, 0.8137, 0.7486], ["O", 0.3447, 0.104, 0.907], ["O", 0.0648, 0.4719, 0.8311], ["O", 0.4886, 0.4911, 0.6429], ["O", 0.802, 0.671, 0.9621], ["O", 0.2947, 0.7443, 0.8516], ["B", 0.1786, 0.0636, 0.8375], ["O", 0.5588, 0.7424, 0.6916], ["B", 0.0997, 0.3261, 0.8956], ["O", 0.1578, 0.313, 0.6442], ["O", 0.6882, 0.492, 0.8661], ["O", 0.9019, 0.3124, 0.6774], ["Hf", 0.17, 0.2217, 0.7356], ["O", 0.5518, 0.2104, 0.7847], ["B", 0.8178, 0.2771, 0.6534], ["Hf", 0.3199, 0.3131, 0.6652], ["B", 0.3127, 0.3747, 0.8708], ["O", 0.1269, 0.8869, 0.7004], ["O", 0.4329, 0.8961, 0.7754], ["O", 0.9794, 0.0176, 0.6449], ["Hf", 0.7746, 0.5275, 0.728], ["Hf", 0.2652, 0.6977, 0.7695], ["B", 0.9088, 0.2009, 0.8533], ["O", 0.3297, 0.1498, 0.6446], ["Hf", 0.1597, 0.3831, 0.812], ["Hf", 0.6463, 0.9549, 0.8774], ["O", 0.0054, 0.821, 0.7914], ["O", 0.746, 0.9806, 0.9188], ["O", 0.7786, 0.1253, 0.9599], ["B", 0.0783, 0.3721, 0.9493], ["O", 0.1192, 0.2931, 0.9626], ["O", 0.8567, 0.9992, 0.7938], ["O", 0.5894, 0.3891, 0.9104], ["B", 0.5063, 0.4421, 0.7458], ["O", 0.9308, 0.5574, 0.6996], ["O", 0.4406, 0.7591, 0.7404], ["Hf", 0.6857, 0.1993, 0.7557], ["O", 0.9598, 0.9674, 0.9612], ["O", 0.2879, 0.6375, 0.6409], ["O", 0.6132, 0.7842, 0.9622], ["O", 0.6015, 0.0122, 0.7376], ["B", 0.1604, 0.5842, 0.6532], ["O", 0.2324, 0.3467, 0.8952], ["B", 0.5692, 0.4266, 0.883], ["O", 0.0373, 0.9959, 0.8386], ["O", 0.6428, 0.8273, 0.6404], ["Hf", 0.798, 0.8454, 0.9403], ["O", 0.6227, 0.2992, 0.7225], ["Hf", 0.5067, 0.1928, 0.9332], ["Hf", 0.5928, 0.5878, 0.6806], ["B", 0.4821, 0.6539, 0.9592], ["O", 0.1888, 0.5671, 0.7347], ["O", 0.2371, 0.1051, 0.8111], ["O", 0.4493, 0.4131, 0.8739], ["Hf", 0.3277, 0.9781, 0.6695], ["O", 0.0114, 0.261, 0.8737], ["O", 0.7944, 0.673, 0.6959], ["B", 0.3384, 0.7046, 0.8762], ["O", 0.1685, 0.1795, 0.692], ["O", 0.8548, 0.3815, 0.7432], ["O", 0.3915, 0.8472, 0.6874], ["O", 0.7915, 0.4523, 0.825], ["B", 0.721, 0.0798, 0.9337], ["O", 0.0351, 0.5612, 0.6417], ["B", 0.6936, 0.3992, 0.8463], ["O", 0.965, 0.5858, 0.9199], ["Hf", 0.3502, 0.6551, 0.7026], ["O", 0.2813, 0.5592, 0.7917], ["O", 0.4886, 0.5359, 0.9612], ["O", 0.0713, 0.65, 0.7858], ["Hf", 0.9246, 0.8435, 0.8719], ["O", 0.2739, 0.0964, 0.8597], ["O", 0.0659, 0.4813, 0.9627], ["B", 0.0204, 0.7359, 0.7704], ["O", 0.0958, 0.9741, 0.8948], ["B", 0.2344, 0.0545, 0.8894], ["O", 0.3066, 0.921, 0.8216], ["O", 0.1964, 0.7989, 0.9638], ["B", 0.52, 0.2597, 0.702], ["O", 0.7886, 0.1707, 0.7872], ["O", 0.36, 0.6601, 0.96], ["O", 0.8224, 0.1635, 0.6403], ["B", 0.1251, 0.9047, 0.7298], ["O", 0.1535, 0.8405, 0.6456], ["O", 0.2338, 0.6018, 0.8922], ["Hf", 0.9693, 0.7093, 0.6712], ["O", 0.3686, 0.4858, 0.6916], ["O", 0.418, 0.1238, 0.6997], ["B", 0.5002, 0.8957, 0.751], ["B", 0.5376, 0.3315, 0.7886], ["O", 0.3928, 0.2007, 0.9634], ["O", 0.9785, 0.7167, 0.8551], ["B", 0.3184, 0.8817, 0.9479], ["Hf", 0.158, 0.6324, 0.9277], ["O", 0.473, 0.3294, 0.8123], ["O", 0.8244, 0.6606, 0.6425], ["O", 0.8911, 0.6523, 0.7564], ["O", 0.6036, 0.2609, 0.8508], ["O", 0.3038, 0.8353, 0.9207], ["Hf", 0.9893, 0.5944, 0.8261], ["O", 0.2621, 0.3677, 0.8439], ["O", 0.3689, 0.3503, 0.7439], ["O", 0.0575, 0.3725, 0.9198], ["O", 0.6375, 0.1144, 0.9183], ["O", 0.4971, 0.0047, 0.6446], ["Hf", 0.6077, 0.9226, 0.6707], ["Hf", 0.9733, 0.1503, 0.672], ["Hf", 0.0405, 0.0097, 0.7911], ["O", 0.5202, 0.3609, 0.6848], ["O", 0.6894, 0.3641, 0.9576], ["O", 0.5905, 0.4339, 0.7674], ["O", 0.9521, 0.1982, 0.8245], ["O", 0.7677, 0.8816, 0.8654], ["Hf", 0.779, 0.5396, 0.9305], ["B", 0.8572, 0.1176, 0.8011], ["O", 0.7899, 0.0259, 0.6892], ["Hf", 0.4446, 0.1334, 0.8259], ["O", 0.4411, 0.9881, 0.9595]]}, "structure_after_r2scan": {"lattice_angstrom": [[9.567, 5.524, 0.0], [-9.567, 5.524, 0.0], [0.0, 0.0, 46.474]], "sites_fractional": [["Ga", 0.0071, 0.5094, 0.6021], ["Ga", 0.1665, 0.8365, 0.6049], ["Ga", 0.0007, 0.004, 0.6062], ["Ga", 0.1682, 0.3358, 0.6034], ["Ga", 0.3332, 0.6691, 0.6022], ["Ga", 0.3361, 0.1695, 0.605], ["Ga", 0.5034, 0.5036, 0.6033], ["Ga", 0.6662, 0.8323, 0.6049], ["Ga", 0.5026, 0.0038, 0.6043], ["Ga", 0.6815, 0.3366, 0.6064], ["Ga", 0.836, 0.6699, 0.6023], ["Ga", 0.8364, 0.1699, 0.6002], ["N", 0.171, 0.6765, 0.5883], ["N", 0.335, 0.0026, 0.5911], ["N", 0.169, 0.1682, 0.5905], ["N", 0.335, 0.5016, 0.5895], ["N", 0.5022, 0.8367, 0.5905], ["N", 0.5091, 0.3354, 0.5922], ["N", 0.6683, 0.6695, 0.5897], ["N", 0.8331, 0.9993, 0.5903], ["N", 0.6674, 0.1679, 0.5895], ["N", 0.8373, 0.5032, 0.5895], ["N", 0.0035, 0.8403, 0.5904], ["N", 0.0048, 0.3398, 0.5891], ["Ga", 0.1674, 0.6687, 0.5473], ["Ga", 0.3332, 0.9999, 0.5486], ["Ga", 0.1668, 0.1663, 0.5485], ["Ga", 0.3333, 0.4999, 0.5478], ["Ga", 0.5006, 0.8342, 0.5483], ["Ga", 0.5017, 0.3333, 0.5491], ["Ga", 0.6667, 0.6673, 0.5479], ["Ga", 0.8335, 0.9988, 0.5482], ["Ga", 0.6658, 0.167, 0.5478], ["Ga", 0.8333, 0.4998, 0.5479], ["Ga", 0.0012, 0.835, 0.5484], ["Ga", 0.0015, 0.3349, 0.5474], ["N", 0.0, 0.5, 0.5341], ["N", 0.1667, 0.8333, 0.5341], ["N", 0.0, 0.0, 0.5341], ["N", 0.1667, 0.3333, 0.5341], ["N", 0.3333, 0.6667, 0.5341], ["N", 0.3333, 0.1667, 0.5341], ["N", 0.5, 0.5, 0.5341], ["N", 0.6667, 0.8333, 0.5341], ["N", 0.5, 0.0, 0.5341], ["N", 0.6667, 0.3333, 0.5341], ["N", 0.8333, 0.6667, 0.5341], ["N", 0.8333, 0.1667, 0.5341], ["Ga", 0.0, 0.5, 0.492], ["Ga", 0.1667, 0.8333, 0.492], ["Ga", 0.0, 0.0, 0.492], ["Ga", 0.1667, 0.3333, 0.492], ["Ga", 0.3333, 0.6667, 0.492], ["Ga", 0.3333, 0.1667, 0.492], ["Ga", 0.5, 0.5, 0.492], ["Ga", 0.6667, 0.8333, 0.492], ["Ga", 0.5, 0.0, 0.492], ["Ga", 0.6667, 0.3333, 0.492], ["Ga", 0.8333, 0.6667, 0.492], ["Ga", 0.8333, 0.1667, 0.492], ["N", 0.1667, 0.6667, 0.4782], ["N", 0.3333, 1.0, 0.4782], ["N", 0.1667, 0.1667, 0.4782], ["N", 0.3333, 0.5, 0.4782], ["N", 0.5, 0.8333, 0.4782], ["N", 0.5, 0.3333, 0.4782], ["N", 0.6667, 0.6667, 0.4782], ["N", 0.8333, 1.0, 0.4782], ["N", 0.6667, 0.1667, 0.4782], ["N", 0.8333, 0.5, 0.4782], ["N", 0.0, 0.8333, 0.4782], ["N", 1.0, 0.3333, 0.4782], ["Ga", 0.1667, 0.6667, 0.4361], ["Ga", 0.3333, 1.0, 0.4361], ["Ga", 0.1667, 0.1667, 0.4361], ["Ga", 0.3333, 0.5, 0.4361], ["Ga", 0.5, 0.8333, 0.4361], ["Ga", 0.5, 0.3333, 0.4361], ["Ga", 0.6667, 0.6667, 0.4361], ["Ga", 0.8333, 1.0, 0.4361], ["Ga", 0.6667, 0.1667, 0.4361], ["Ga", 0.8333, 0.5, 0.4361], ["Ga", 0.0, 0.8333, 0.4361], ["Ga", 1.0, 0.3333, 0.4361], ["N", 0.0, 0.5, 0.4223], ["N", 0.1667, 0.8333, 0.4223], ["N", 0.0, 0.0, 0.4223], ["N", 0.1667, 0.3333, 0.4223], ["N", 0.3333, 0.6667, 0.4223], ["N", 0.3333, 0.1667, 0.4223], ["N", 0.5, 0.5, 0.4223], ["N", 0.6667, 0.8333, 0.4223], ["N", 0.5, 0.0, 0.4223], ["N", 0.6667, 0.3333, 0.4223], ["N", 0.8333, 0.6667, 0.4223], ["N", 0.8333, 0.1667, 0.4223], ["Ga", 0.0, 0.5, 0.3802], ["Ga", 0.1667, 0.8333, 0.3802], ["Ga", 0.0, 0.0, 0.3802], ["Ga", 0.1667, 0.3333, 0.3802], ["Ga", 0.3333, 0.6667, 0.3802], ["Ga", 0.3333, 0.1667, 0.3802], ["Ga", 0.5, 0.5, 0.3802], ["Ga", 0.6667, 0.8333, 0.3802], ["Ga", 0.5, 0.0, 0.3802], ["Ga", 0.6667, 0.3333, 0.3802], ["Ga", 0.8333, 0.6667, 0.3802], ["Ga", 0.8333, 0.1667, 0.3802], ["N", 0.1667, 0.6667, 0.3664], ["N", 0.3333, 1.0, 0.3664], ["N", 0.1667, 0.1667, 0.3664], ["N", 0.3333, 0.5, 0.3664], ["N", 0.5, 0.8333, 0.3664], ["N", 0.5, 0.3333, 0.3664], ["N", 0.6667, 0.6667, 0.3664], ["N", 0.8333, 1.0, 0.3664], ["N", 0.6667, 0.1667, 0.3664], ["N", 0.8333, 0.5, 0.3664], ["N", 0.0, 0.8333, 0.3664], ["N", 1.0, 0.3333, 0.3664], ["H", 0.3333, 1.0, 0.3445], ["H", 0.1667, 0.1667, 0.3445], ["H", 0.3333, 0.5, 0.3445], ["H", 0.5, 0.8333, 0.3445], ["H", 0.6667, 0.6667, 0.3445], ["H", 0.6667, 0.1667, 0.3445], ["H", 0.8333, 0.5, 0.3445], ["H", 0.0, 0.8333, 0.3445], ["H", 1.0, 0.3333, 0.3445], ["Ga", 0.0051, 0.4935, 0.0012], ["Ga", 0.1684, 0.8306, 0.0018], ["Ga", 0.9991, 0.9981, 0.9993], ["Ga", 0.1607, 0.3255, 0.0011], ["Ga", 0.3287, 0.6625, 0.001], ["Ga", 0.3397, 0.1705, 0.9988], ["Ga", 0.4968, 0.4985, 0.9998], ["Ga", 0.6602, 0.8298, 0.0027], ["Ga", 0.4925, 0.9999, 0.9993], ["Ga", 0.6696, 0.3389, 0.9971], ["Ga", 0.8306, 0.6665, 0.0008], ["Ga", 0.8247, 0.1601, 0.9987], ["N", 0.1654, 0.6621, 0.0151], ["N", 0.3303, 0.0007, 0.0145], ["N", 0.168, 0.1621, 0.0131], ["N", 0.3277, 0.495, 0.0141], ["N", 0.495, 0.8341, 0.0138], ["N", 0.5059, 0.3395, 0.0136], ["N", 0.6638, 0.6651, 0.0149], ["N", 0.8296, 0.997, 0.0135], ["N", 0.6606, 0.1671, 0.0123], ["N", 0.8386, 0.5011, 0.0124], ["N", 0.0004, 0.8311, 0.0134], ["N", 0.9909, 0.3225, 0.0146], ["Ga", 0.1666, 0.666, 0.0566], ["Ga", 0.3334, 0.0009, 0.056], ["Ga", 0.1674, 0.1657, 0.0553], ["Ga", 0.3328, 0.4992, 0.0559], ["Ga", 0.499, 0.8341, 0.056], ["Ga", 0.5013, 0.3345, 0.0554], ["Ga", 0.666, 0.6658, 0.0564], ["Ga", 0.8333, 0.0005, 0.0557], ["Ga", 0.6657, 0.1672, 0.0549], ["Ga", 0.8337, 0.4996, 0.0552], ["Ga", 0.0001, 0.8333, 0.0557], ["Ga", 0.9985, 0.3314, 0.0561], ["N", 0.0, 0.5, 0.0697], ["N", 0.1667, 0.8333, 0.0697], ["N", 0.0, 0.0, 0.0697], ["N", 0.1667, 0.3333, 0.0697], ["N", 0.3333, 0.6667, 0.0697], ["N", 0.3333, 0.1667, 0.0697], ["N", 0.5, 0.5, 0.0697], ["N", 0.6667, 0.8333, 0.0697], ["N", 0.5, 0.0, 0.0697], ["N", 0.6667, 0.3333, 0.0697], ["N", 0.8333, 0.6667, 0.0697], ["N", 0.8333, 0.1667, 0.0697], ["Ga", 0.0, 0.5, 0.1118], ["Ga", 0.1667, 0.8333, 0.1118], ["Ga", 0.0, 0.0, 0.1118], ["Ga", 0.1667, 0.3333, 0.1118], ["Ga", 0.3333, 0.6667, 0.1118], ["Ga", 0.3333, 0.1667, 0.1118], ["Ga", 0.5, 0.5, 0.1118], ["Ga", 0.6667, 0.8333, 0.1118], ["Ga", 0.5, 0.0, 0.1118], ["Ga", 0.6667, 0.3333, 0.1118], ["Ga", 0.8333, 0.6667, 0.1118], ["Ga", 0.8333, 0.1667, 0.1118], ["N", 0.1667, 0.6667, 0.1255], ["N", 0.3333, 1.0, 0.1255], ["N", 0.1667, 0.1667, 0.1255], ["N", 0.3333, 0.5, 0.1255], ["N", 0.5, 0.8333, 0.1255], ["N", 0.5, 0.3333, 0.1255], ["N", 0.6667, 0.6667, 0.1255], ["N", 0.8333, 1.0, 0.1255], ["N", 0.6667, 0.1667, 0.1255], ["N", 0.8333, 0.5, 0.1255], ["N", 0.0, 0.8333, 0.1255], ["N", 1.0, 0.3333, 0.1255], ["Ga", 0.1667, 0.6667, 0.1677], ["Ga", 0.3333, 1.0, 0.1677], ["Ga", 0.1667, 0.1667, 0.1677], ["Ga", 0.3333, 0.5, 0.1677], ["Ga", 0.5, 0.8333, 0.1677], ["Ga", 0.5, 0.3333, 0.1677], ["Ga", 0.6667, 0.6667, 0.1677], ["Ga", 0.8333, 1.0, 0.1677], ["Ga", 0.6667, 0.1667, 0.1677], ["Ga", 0.8333, 0.5, 0.1677], ["Ga", 0.0, 0.8333, 0.1677], ["Ga", 1.0, 0.3333, 0.1677], ["N", 0.0, 0.5, 0.1814], ["N", 0.1667, 0.8333, 0.1814], ["N", 0.0, 0.0, 0.1814], ["N", 0.1667, 0.3333, 0.1814], ["N", 0.3333, 0.6667, 0.1814], ["N", 0.3333, 0.1667, 0.1814], ["N", 0.5, 0.5, 0.1814], ["N", 0.6667, 0.8333, 0.1814], ["N", 0.5, 0.0, 0.1814], ["N", 0.6667, 0.3333, 0.1814], ["N", 0.8333, 0.6667, 0.1814], ["N", 0.8333, 0.1667, 0.1814], ["Ga", 0.0, 0.5, 0.2235], ["Ga", 0.1667, 0.8333, 0.2235], ["Ga", 0.0, 0.0, 0.2235], ["Ga", 0.1667, 0.3333, 0.2235], ["Ga", 0.3333, 0.6667, 0.2235], ["Ga", 0.3333, 0.1667, 0.2235], ["Ga", 0.5, 0.5, 0.2235], ["Ga", 0.6667, 0.8333, 0.2235], ["Ga", 0.5, 0.0, 0.2235], ["Ga", 0.6667, 0.3333, 0.2235], ["Ga", 0.8333, 0.6667, 0.2235], ["Ga", 0.8333, 0.1667, 0.2235], ["N", 0.1667, 0.6667, 0.2373], ["N", 0.3333, 1.0, 0.2373], ["N", 0.1667, 0.1667, 0.2373], ["N", 0.3333, 0.5, 0.2373], ["N", 0.5, 0.8333, 0.2373], ["N", 0.5, 0.3333, 0.2373], ["N", 0.6667, 0.6667, 0.2373], ["N", 0.8333, 1.0, 0.2373], ["N", 0.6667, 0.1667, 0.2373], ["N", 0.8333, 0.5, 0.2373], ["N", 0.0, 0.8333, 0.2373], ["N", 1.0, 0.3333, 0.2373], ["H", 0.3333, 1.0, 0.2593], ["H", 0.1667, 0.1667, 0.2593], ["H", 0.3333, 0.5, 0.2593], ["H", 0.5, 0.8333, 0.2593], ["H", 0.6667, 0.6667, 0.2593], ["H", 0.6667, 0.1667, 0.2593], ["H", 0.8333, 0.5, 0.2593], ["H", 0.0, 0.8333, 0.2593], ["H", 1.0, 0.3333, 0.2593], ["O", 0.0341, 0.3061, 0.7289], ["B", 0.3851, 0.8405, 0.8396], ["Hf", 0.023, 0.4708, 0.7141], ["O", 0.1741, 0.5901, 0.6828], ["O", 0.5114, 0.9602, 0.8454], ["O", 0.1402, 0.2489, 0.7834], ["O", 0.7522, 0.3429, 0.6439], ["O", 0.8281, 0.7337, 0.9077], ["O", 0.1122, 0.0415, 0.7449], ["O", 0.5122, 0.7808, 0.8901], ["O", 0.5956, 0.5701, 0.7264], ["O", 0.7944, 0.1595, 0.8617], ["O", 0.1616, 0.86, 0.7505], ["O", 0.3752, 0.1123, 0.9038], ["O", 0.0682, 0.5082, 0.8262], ["O", 0.4881, 0.5057, 0.6425], ["O", 0.8031, 0.6684, 0.9614], ["O", 0.3331, 0.7201, 0.855], ["B", 0.2044, 0.0432, 0.8349], ["O", 0.5673, 0.7734, 0.6976], ["B", 0.1078, 0.3462, 0.8948], ["O", 0.1653, 0.3207, 0.6434], ["O", 0.6675, 0.4534, 0.8587], ["O", 0.9155, 0.3296, 0.6795], ["Hf", 0.1713, 0.2535, 0.7392], ["O", 0.5732, 0.2315, 0.7776], ["B", 0.8383, 0.2999, 0.6544], ["Hf", 0.3286, 0.3369, 0.6671], ["B", 0.3164, 0.3749, 0.8712], ["O", 0.1414, 0.9235, 0.7015], ["O", 0.4711, 0.9661, 0.7787], ["O", 0.986, 0.0168, 0.6455], ["Hf", 0.7819, 0.5585, 0.7252], ["Hf", 0.2834, 0.7419, 0.776], ["B", 0.9243, 0.2372, 0.8531], ["O", 0.3338, 0.1672, 0.6455], ["Hf", 0.1762, 0.4181, 0.8137], ["Hf", 0.6668, 0.9721, 0.8779], ["O", 0.9971, 0.8228, 0.792], ["O", 0.7684, 0.9937, 0.9201], ["O", 0.7863, 0.1408, 0.9601], ["B", 0.0818, 0.3749, 0.9497], ["O", 0.1175, 0.2913, 0.9629], ["O", 0.8766, 0.0245, 0.7964], ["O", 0.6166, 0.3919, 0.9072], ["B", 0.5106, 0.47, 0.7455], ["O", 0.937, 0.5867, 0.6962], ["O", 0.4427, 0.808, 0.7445], ["Hf", 0.7222, 0.2397, 0.7526], ["O", 0.9585, 0.9624, 0.9612], ["O", 0.3043, 0.6596, 0.641], ["O", 0.6172, 0.7864, 0.9615], ["O", 0.6169, 0.0487, 0.7351], ["B", 0.1749, 0.5978, 0.653], ["O", 0.2241, 0.3337, 0.8942], ["B", 0.5703, 0.4058, 0.8799], ["O", 0.0694, 0.0146, 0.8381], ["O", 0.6413, 0.8172, 0.6446], ["Hf", 0.8013, 0.8428, 0.9392], ["O", 0.6452, 0.3292, 0.7193], ["Hf", 0.5224, 0.1988, 0.9327], ["Hf", 0.593, 0.6232, 0.6791], ["B", 0.4849, 0.6579, 0.9588], ["O", 0.1997, 0.606, 0.7368], ["O", 0.2509, 0.0563, 0.8073], ["O", 0.4397, 0.3807, 0.8771], ["Hf", 0.3358, 0.9993, 0.6701], ["O", 0.0308, 0.326, 0.8709], ["O", 0.7951, 0.7066, 0.6939], ["B", 0.3778, 0.7041, 0.8818], ["O", 0.1667, 0.2146, 0.6944], ["O", 0.8727, 0.4349, 0.7431], ["O", 0.3988, 0.871, 0.689], ["O", 0.7816, 0.4547, 0.8161], ["B", 0.7356, 0.0878, 0.9339], ["O", 0.0478, 0.5489, 0.6404], ["B", 0.6845, 0.3779, 0.8368], ["O", 0.9819, 0.5922, 0.9202], ["Hf", 0.3568, 0.6856, 0.7067], ["O", 0.2997, 0.5895, 0.792], ["O", 0.4873, 0.5379, 0.9611], ["O", 0.0716, 0.6653, 0.7803], ["Hf", 0.9473, 0.8617, 0.8716], ["O", 0.2991, 0.0629, 0.856], ["O", 0.0738, 0.4857, 0.9637], ["B", 0.0303, 0.7615, 0.7675], ["O", 0.1269, 0.9765, 0.8931], ["B", 0.2647, 0.0491, 0.8861], ["O", 0.3068, 0.8496, 0.8176], ["O", 0.2077, 0.8068, 0.964], ["B", 0.536, 0.2892, 0.7006], ["O", 0.8163, 0.1973, 0.7839], ["O", 0.3636, 0.6663, 0.9605], ["O", 0.8522, 0.1931, 0.6397], ["B", 0.1402, 0.9416, 0.7308], ["O", 0.1622, 0.8535, 0.6462], ["O", 0.2737, 0.6045, 0.8986], ["Hf", 0.9736, 0.7488, 0.6721], ["O", 0.3774, 0.5192, 0.6905], ["O", 0.4312, 0.1536, 0.6985], ["B", 0.5184, 0.9483, 0.7522], ["B", 0.5357, 0.3334, 0.7852], ["O", 0.3999, 0.202, 0.9621], ["O", 0.9663, 0.7203, 0.8519], ["B", 0.3289, 0.89, 0.9477], ["Hf", 0.1761, 0.6399, 0.9295], ["O", 0.4572, 0.2979, 0.8082], ["O", 0.8431, 0.6754, 0.641], ["O", 0.9127, 0.7009, 0.7494], ["O", 0.616, 0.2361, 0.8378], ["O", 0.3117, 0.8438, 0.9204], ["Hf", 0.9731, 0.6111, 0.8191], ["O", 0.2866, 0.4061, 0.845], ["O", 0.3708, 0.3868, 0.743], ["O", 0.0648, 0.3812, 0.9204], ["O", 0.6501, 0.116, 0.9171], ["O", 0.5049, 0.0166, 0.6448], ["Hf", 0.6117, 0.9367, 0.6725], ["Hf", 0.9834, 0.1605, 0.67], ["Hf", 0.0531, 0.0228, 0.7917], ["O", 0.53, 0.3913, 0.6847], ["O", 0.6988, 0.3694, 0.9572], ["O", 0.5864, 0.4494, 0.767], ["O", 0.9641, 0.2322, 0.8245], ["O", 0.7951, 0.9067, 0.8666], ["Hf", 0.7949, 0.5454, 0.9289], ["B", 0.8781, 0.1461, 0.801], ["O", 0.8002, 0.0424, 0.6879], ["Hf", 0.4616, 0.0962, 0.814], ["O", 0.4532, 0.9942, 0.9593]]}, "definitions": "The barrier for holes is the channel's valence edge less the insulator's, and that for electrons is the insulator's conduction edge less the channel's. By our own rule, the glass's valence edge passes over one filled level for every 20 anions, which in oxides usually puts it 0.2 to 0.7 eV under the highest, and with nitrogen can put it further. Its conduction edge passes over up to as many empty levels that are spread over fewer than ten atoms.", "run_times": ["r²SCAN and HSE06 on the channel's crystal (4 atoms): 11 s on 16 vCPUs (Intel Xeon).", "melt, quench and vibrations of the glass with PET-MAD, 6 runs (110 atoms): 899 to 1,088 s each on 4 vCPUs (Intel Xeon).", "r²SCAN relaxation of the glass in the DFT code, 6 runs (110 atoms): 247 to 1,365 s each on 16 vCPUs (AMD EPYC, Intel Xeon).", "levels of the glass in the DFT code, once with HSE06 and twice with dielectric-dependent PBE0, 6 runs (110 atoms): 320 to 625 s each on 16 vCPUs (AMD EPYC, Intel Xeon).", "melt and quench of the insulator on the channel with PET-MAD, 10 runs (298 atoms): 925 to 2,507 s each on 16 vCPUs (AMD EPYC, Intel Xeon).", "r²SCAN relaxation of the stack in the DFT code, 10 runs (388 atoms): 523 to 1,309 s each on 16 vCPUs (AMD EPYC, Intel Xeon)."]}